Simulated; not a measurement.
{"formula": "ZrCu3Ga", "space_group": "P2_1/m", "property": "Bader charges", "method": {"name": "r²SCAN, with Bader's analysis of the density", "program": "our DFT code", "known_error": "In our tests on over 100 crystals, our DFT code's and VASP's mean charges of an element differed by 0.01 e in the median, and by about 0.3 e at most, in perchlorates, where our DFT code's match a calculation with all the electrons."}, "notes": ["Sites are numbered by element in the order of the structure's list, and are given only where an element's atoms differ by 0.05 e or more.", "A Bader charge is not an oxidation state: in a salt it's usually smaller, and in an alloy it also counts how the atoms share the space.", "Our own script averages the atoms' charges, and gives any maximum of the density on a bond between two like atoms of a non-metal or metalloid to those atoms.", "Electrons between the atoms, as in an electride, count as an atom's unless the density has a maximum there."], "structure": {"cell": {"a": 5.707, "b": 4.077, "c": 6.609, "beta": 110.54}, "sites": [["Zr", "2e", 0.1697, 0.25, 0.1973], ["Cu", "2e", 0.1651, 0.25, 0.7758], ["Cu", "2e", 0.4992, 0.25, 0.6239], ["Cu", "2e", 0.636, 0.25, 0.021], ["Ga", "2e", 0.7937, 0.25, 0.4333]], "relaxed_in": "r²SCAN", "starting_structure": "a calculated one from the Alexandria database"}, "values": {"mean_charges_e": {"Zr": 1.57, "Cu": -0.52, "Ga": -0.01}, "charges_of_unlike_sites_e": {"Cu1": -0.62, "Cu2": -0.5, "Cu3": -0.44}, "mean_basin_volumes_Å3": {"Zr": 14.6, "Cu": 14.2, "Ga": 14.8}}, "ground_state": {"method": "r²SCAN", "program": "our DFT code", "energy_above_hull_meV_per_atom": 97, "magnetic_order": "none"}, "run_times": {"this_property": ["Our DFT code, r²SCAN single point with Bader charges (10 atoms, 616 k-points): 20 s on 16 vCPUs (Intel Xeon)."]}}